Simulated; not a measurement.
{"formula": "Ca4PtIn", "space_group": "C2/c", "property": "Bader charges", "method": {"name": "r²SCAN, with Bader's analysis of the density", "program": "our DFT code", "known_error": "In our tests on over 100 crystals, our DFT code's and VASP's mean charges of an element differed by 0.01 e in the median, and by about 0.3 e at most, in perchlorates, where our DFT code's match a calculation with all the electrons."}, "notes": ["A Bader charge is not an oxidation state: in a salt it's usually smaller, and in an alloy it also counts how the atoms share the space.", "Our own script averages the atoms' charges, and gives any maximum of the density on a bond between two like atoms of a non-metal or metalloid to those atoms.", "Electrons between the atoms, as in an electride, count as an atom's unless the density has a maximum there.", "The values leave out spin–orbit coupling."], "structure": {"cell": {"a": 9.146, "b": 13.954, "c": 6.032, "beta": 110.63}, "sites": [["Ca", "8f", 0.1151, 0.17, 0.062], ["Ca", "8f", 0.2099, 0.4293, 0.3517], ["Pt", "4e", 0, 0.0012, 0.25], ["In", "4e", 0, 0.6322, 0.25]], "relaxed_in": "r²SCAN", "starting_structure": "a calculated one from the Alexandria database"}, "values": {"mean_charges_e": {"Ca": 1.23, "Pt": -2.13, "In": -2.78}, "mean_basin_volumes_Å3": {"Ca": 18.2, "Pt": 39.5, "In": 67.9}}, "ground_state": {"method": "r²SCAN", "program": "our DFT code", "energy_above_hull_meV_per_atom": 57, "magnetic_order": "none"}, "run_times": {"this_property": ["Our DFT code, r²SCAN single point with Bader charges (12 atoms, 288 k-points): 20 s on 16 vCPUs (AMD EPYC)."]}}